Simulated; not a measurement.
{"formula": "NaBO2", "space_group": "R-3c", "property": "relaxed structure and ground state", "method": {"name": "vdW-DF-cx", "program": "VASP 6.6.1", "in_general": "The crystal is relaxed with density functional theory in VASP, a plane-wave PAW code, using vdW-DF-cx, a nonlocal van der Waals functional, with spin. DFT starts from a learned potential's guess (PET-MAD or PET-OMat) where that lies near the starting structure, and from the starting structure too where the guess goes far. A few collinear magnetic orders are tried wherever a moment survives, and the relaxation keeps the starting symmetry unless such an order lowers it. All this is at 0 K, for perfectly ordered crystals, without zero-point energy, spin–orbit coupling or a Hubbard U. VASP gives the energies, forces and stresses, and our own optimiser moves the atoms and the cell, with the stress corrected for the finite cutoff."}, "values": {"volume_Å3_per_atom": 11.02, "density_g_per_cm3": 2.48, "formation_energy_eV_per_atom": -2.323, "band_gap_eV": 4.32, "least_direct_gap_eV": 4.32, "magnetic_order": "none"}, "structure": {"cell": {"a": 11.989, "c": 6.374}, "sites": [["Na", "18e", 0.439, 0, 0.25], ["B", "18e", 0.1207, 0, 0.25], ["O", "18e", 0.2305, 0, 0.25], ["O", "18e", 0.8837, 0, 0.25]], "relaxed_in": "vdW-DF-cx", "starting_structure": "a calculated one from the Materials Project", "before_relaxation": {"space_group": "R-3c", "cell": {"a": 11.839, "c": 6.311}, "sites": [["Na", "18e", 0.4368, 0, 0.25], ["B", "18e", 0.1218, 0, 0.25], ["O", "18e", 0.2323, 0, 0.25], ["O", "18e", 0.8832, 0, 0.25]]}}, "notes_on_the_results": {"notes": ["Relaxed NaBO₂: space group R-3c, 24 atoms in the primitive cell, 11.02 Å³ per atom, 2.48 g/cm³", "Neighbours: Na has 7 O at 2.47 to 2.59 Å. B has 3 O (1 at 1.32 and 2 at 1.42 Å). O1 has 1 B at 1.32 Å and 5 Na (2 at 2.47, 1 at 2.50 and 2 at 2.59 Å). O2 has 2 B at 1.42 Å (124° apart) and 2 Na at 2.49 Å. The shortest Na–B distance is 2.85 Å and Na–Na 3.06 Å.", "Formation energy: −2.323 eV per atom, from bcc Na (space group Im-3m), α-rhombohedral B (space group R-3m) and O₂ molecules.", "Magnetism: no moments survive from a start with parallel spins.", "Band gap (vdW-DF-cx): 4.32 eV, direct, at Γ."]}, "run_times": {"this_calculation": ["The learned potential PET-MAD, first guess at the structure, which DFT may not use (24 atoms): 12 s on 4 vCPUs (Intel Xeon).", "VASP, vdW-DF-cx single point, 2 runs (24 atoms): 62 s (3×3×3 k-mesh, spin-polarised, light settings) and 74 s (80 k-points) on 32 vCPUs (AMD EPYC).", "The learned potential PET-OMat, finite-difference Hessian to precondition DFT's relaxation (24 atoms): 16 s on 4 vCPUs (Intel Xeon).", "VASP, vdW-DF-cx relaxation (24 atoms, 3×3×3 k-mesh, 3 steps): 78 s on 32 vCPUs (Intel Xeon).", "VASP, vdW-DF-cx single point with band energies (24 atoms, 54 k-points, bands at 51 k-points): 1.9 min on 32 vCPUs (AMD EPYC).", "Together these used 3.0 vCPU-hours."]}}